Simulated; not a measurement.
{"formula": "Pt3AuO6", "space_group": "Cmmm", "property": "optical response and colour of a metal", "method": {"name": "r²SCAN", "program": "dft", "known_error": "In our tests on 21 metals, its reflectance near 633 nm missed the measured one by 4 percentage points in the median, but by 19 to 28 in copper, TiN and AuAl₂, and in an earlier test by 38 in VN."}, "notes": ["The spectrum is that of independent particles, without local fields or spin–orbit coupling. The free electrons' damping isn't calculated, but taken as 0.1 eV. The transitions between bands are smeared by 0.1 eV, and their lifetimes, which would smooth peaks and dips, are left out.", "A reflectance is a flat surface's at normal incidence, and the colour is that of its mirror reflection in daylight. They and ε are means over polarisations. The film is free-standing and has that mean ε, and the sunlight is AM1.5G. The sphere is far smaller than the wavelength, and a value for a range is a mean over photon energy. The dip is the lowest clear local minimum from 390 to 750 nm, and its place is only rough.", "These are the figures of the magnetic order that is given, and can change much with that order. The plasma energy and colour can be far off if the moments are false.", "The lowest plasmon is taken as the first energy at which ε₁ rises through zero with an ε₂ under 2, or under 5 if that zero is sharp. The strongest peak of energy loss can lie far higher.", "The remaining notes are on the crystal's structure and ground state.", "Without a U, r²SCAN can turn an insulating oxide or halide with moments into a metal.", "r²SCAN can give a metal moments that are too large, or that the real one lacks, and can choose the wrong order."], "structure": {"cell": {"a": 7.306, "b": 10.348, "c": 3.124}, "sites": [["Pt", "2a", 0, 0, 0], ["Pt", "4f", 0.25, 0.25, 0.5], ["Au", "2b", 0.5, 0, 0], ["O", "4j", 0, 0.3384, 0.5], ["O", "8p", 0.1988, 0.1314, 0]], "relaxed_in": "r²SCAN", "starting_structure": "a calculated one from the Alexandria database"}, "values": {"unscreened_plasma_energy_of_free_electrons_eV": 2.13, "least_unscreened_plasma_energy_over_polarisations_eV": 1.43, "polarisation_of_plasmon_and_onset": "along c", "lowest_plasmon_eV": 0.76, "interband_onset_eV": null, "width_of_clear_window_above_plasmon_eV": 0.0, "reflectance_percent": {"450 nm": 36, "550 nm": 33, "633 nm": 42, "650 nm": 41}, "permittivity_at_633_nm": {"ε1": 11, "ε2": 13}, "dip_in_reflectance": {"wavelength_nm": 520, "reflectance_percent": 29}, "interband_ε2": {"0.5 eV": 0.49, "0.75 eV": 1.6, "1 eV": 1.7, "1.25 eV": 3.8, "1.5 eV": 8.5, "2 eV": 14, "3 eV": 11, "5 eV": 5.3}, "colour_CIELAB": {"L*": 66, "a*": 12, "b*": -1, "C*": 12}, "sunlight_absorbed_by_an_opaque_piece_percent": 64, "daylight_through_a_10_nm_film_percent": 42, "width_of_hyperbolic_range_eV": 0.27, "absorption_of_a_small_sphere_in_water_um2_per_um3": {"400 to 700 nm": 11, "700 to 1350 nm": 2.7}, "mean_interband_ε2_from_800_to_2500_nm": 3.1}, "ground_state": {"method": "r²SCAN", "program": "dft", "energy_above_hull_meV_per_atom": 102, "magnetic_order": "ferromagnetic"}, "notes_on_the_results": {"notes": ["The free electrons' plasma energy is 2.13 eV (1.7 along a, 1.4 along b and 2.9 along c). The plasmon is given for light polarised along c, where the crystal conducts best. With the transitions between bands, the lowest plasmon lies at 0.76 eV, where that polarisation's ε₁ rises through zero and ε₂, with the free electrons' part, is 2.9. With such a loss a zero counts only if its width is under a fifth of its energy, and this one's width is 0.12 eV, which depends on the assumed damping. By axis, the lowest plasmons are: none under 8 eV (a zero at 0.47 eV is too damped) along a, none under 8 eV (a zero at 0.37 eV is too damped) along b and 0.76 eV along c.", "Up to 8 eV, the mean ε₂ of the transitions between bands has local peaks of 14 at 2.0 eV and 11 at 3.5 eV. For light polarised along c, the ε₂ of the transitions between bands is already over 1 at 0.3 eV, the lowest energy that is looked at, so no onset is given. But it falls under 1 higher up. Counting only energies below 5 eV, it stays there longest from 0.36 eV, and that stretch ends at 0.76 eV. It is over 1 at the plasmon, so no clear window, in which it would stay under 1, opens there.", "At 633 nm, depending on the polarisation, it reflects 42% along a, 45% along b and 40% along c, a contrast of 5 points.", "Between 0.5 and 5 eV, a small sphere of it in water absorbs with its most prominent peak at 4.80 eV, where its cross-section for each volume is 53 μm² per μm³ and ε is 0.12 + 5.2i for the polarisation that absorbs most. The sphere's plasmon needs ε₁ near −3.5 and a small ε₂.", "From 0.42 eV to 0.69 eV the crystal is hyperbolic: ε₁ is negative for one polarisation and positive for another, and in both larger in size than ε₂. The loss matters least at 0.49 eV, where ε is 0.93 + 2.5i along a, 6.6 + 2.2i along b and −22 + 7.8i along c. Its lower end is set by the positive ε₁, and just beyond it ε is 2.6 + 3.2i along b. Its upper end is set by the negative ε₁, and just beyond it ε is −3.3 + 3.3i along c."]}, "run_times": {"this_property": ["r²SCAN single point with independent-particle optics (10 atoms, 768 k-points, 192-point k-mesh for the optics, 109 bands, k·p interpolation between the k-points, spin-polarised): 35 s on 16 vCPUs (AMD EPYC)."]}}